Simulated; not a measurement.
{"formula": "V6GaAl5", "space_group": "Immm", "property": "plasma frequency and Fermi velocity", "method": {"name": "r²SCAN", "program": "The DFT code and BoltzTraP2 26.3.1", "known_error": "In our tests on 28 metals, its plasma frequencies missed the measured ones by 13% in the median and were mostly too high, most of all in the magnets Fe and FeSn, at 1.7 and 2.6 times the measured."}, "notes": ["BoltzTraP2 interpolated the bands from 1319 irreducible k-points. The sums over the Fermi surface are at 300 K, without spin–orbit coupling. The plasma frequency is Drude's, unscreened. All electrons are taken to have one mean free path λ, which isn't calculated. Correlations that make electrons heavier are left out.", "These are the figures of the magnetic order that is given, and can change much with that order.", "The remaining notes are on the crystal's structure and ground state.", "r²SCAN can give a metal moments that are too large, or that the real one lacks, and can choose the wrong order.", "r²SCAN's large moments on V made several metals' volumes over 5% too large in our tests."], "structure": {"cell": {"a": 4.097, "b": 8.102, "c": 10.456}, "sites": [["V", "4g", 0, 0.2492, 0], ["V", "8l", 0, 0.2507, 0.333], ["Ga", "2b", 0, 0.5, 0.5], ["Al", "2c", 0.5, 0.5, 0], ["Al", "4i", 0, 0, 0.168], ["Al", "4j", 0.5, 0, 0.335]], "relaxed_in": "r²SCAN", "starting_structure": "a calculated one from the Alexandria database"}, "values": {"plasma_frequency_eV": 3.0, "rms_fermi_velocity_1e5_m_per_s": 3.76, "resistivity_times_mean_free_path_1e-16_ohm_m2": 21.9, "lowest_plasma_frequency_eV": 2.46, "highest_plasma_frequency_eV": 3.6, "resistivity_times_mean_free_path_along_best_axis_1e-16_ohm_m2": 15.9, "resistivity_times_mean_free_path_along_worst_axis_1e-16_ohm_m2": 34.2}, "ground_state": {"method": "r²SCAN", "program": "dft", "energy_above_hull_meV_per_atom": 35, "magnetic_order": "antiferromagnetic"}, "notes_on_the_results": {"notes": ["The plasma frequency is 3.60 eV along a, 2.83 along b and 2.46 along c, with a root mean square of 3.00. On their own k-mesh, these sums have 0.35 states per eV and atom at the Fermi level.", "The resistivity times λ is 15.9 × 10⁻¹⁶ Ω m² along a, 22.3 along b and 34.2 along c, with a harmonic mean of 21.9."]}, "run_times": {"this_property": ["r²SCAN single point with band energies, 8 runs (12 atoms, 540 k-points, spin-polarised): from 34 s (bands at 78 k-points) to 65 s (bands at 659 k-points) on 16 vCPUs (AMD EPYC), summing to 6.8 min.", "BoltzTraP2, band interpolation and Boltzmann transport, 4 runs (12 atoms, 12 bands): from 5 s (192 irreducible k-points) to 13 s (1,319 irreducible k-points) on 4 vCPUs (AMD EPYC), summing to 30 s.", "Together these used 1.9 vCPU-hours."]}}